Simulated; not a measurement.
{"formula": "Cs2LiVF6", "space_group": "C2/m", "property": "refractive index and optical absorption", "method": {"name": "r²SCAN+U by independent particles, moved to HSE06's gap, without excitons, local fields, phonons or spin–orbit coupling", "program": "dft", "known_error": "We have no test on magnets, and in our tests on 54 other crystals with direct gaps over 1.2 eV, it missed the refractive index measured below the gap by 3% on average."}, "notes": ["In a magnet one shift for all transitions is crude, and those within an ion's own shell, which colour many such crystals, are missing.", "The onsets share the error of HSE06's gap. In our tests on 44 magnetic insulators of 3d metals, HSE06 missed the measured gap, mostly an edge of absorption, by 0.7 eV on average, and was usually too wide.", "Coordinates of k are in the reciprocal axes of the conventional cell.", "The remaining notes are on the crystal's structure and ground state.", "In our tests on five chlorides and bromides, the gap in r²SCAN with a U was up to 1.5 eV too narrow. We have tested no fluoride, whose gap may be several eV too narrow.", "r²SCAN+U can choose the wrong magnetic order, or give one to a crystal that really has none.", "With a U, an order of the d orbitals can distort a crystal far more than it really does."], "caution": "Some of these results are doubtful; see the notes after them.", "values": {"refractive_index_at_long_wavelengths": 1.5, "electronic_permittivity": 2.25, "refractive_index_at_589_nm": 1.51, "refractive_index_at_589_nm_by_polarisation": {"at 12° from a": 1.5, "along b": 1.51, "at 12° from c": 1.52}, "birefringence_at_long_wavelengths": 0.017, "birefringence_at_589_nm": 0.018, "abbe_number": 82, "onset_of_direct_absorption_at_1_per_μm_eV": 7.24, "onset_above_band_gap_eV": 3.62, "onset_of_direct_absorption_at_10_per_μm_eV": 7.53, "direct_absorption_at_589_nm_per_μm": 0, "efficiency_of_an_ideal_solar_cell_0.5_μm_thick_by_direct_absorption_percent": 0.1}, "structure": {"cell": {"a": 10.875, "b": 6.216, "c": 5.099, "beta": 90.23}, "sites": [["Cs", "4i", 0.333, 0, 0.2241], ["Li", "2a", 0, 0, 0], ["V", "2c", 0, 0, 0.5], ["F", "4i", 0.1399, 0, 0.745], ["F", "8j", 0.0704, 0.2118, 0.2672]], "relaxed_in": "r²SCAN+U (U = 1 eV on V)", "starting_structure": "a calculated one, made by putting other elements into a structure from the Materials Project or the Crystallography Open Database and relaxing it with the learned potential PET-OMat"}, "ground_state": {"method": "r²SCAN+U", "program": "dft", "energy_above_hull_meV_per_atom": 14, "magnetic_order": "ferromagnetic", "kind_of_order_is_decided_in_this_method": false}, "notes_on_the_results": {"notes": ["Every transition is moved up by 1.81 eV, which makes the least direct gap 3.63 eV, as in HSE06. That is also its band gap, to within 0.02 eV.", "The transition across r²SCAN+U's least direct gap, at the zone-boundary point k = (1, 0, −0.5), is forbidden or nearly so: its Kane energy 2|p|²/m is under 0.01 eV. No transition at that point up to 3.0 eV higher has a mean Kane energy of 1 eV.", "Direct absorption that is under 1 per μm, but can still matter in a thick piece, begins at the least direct gap of 3.63 eV.", "Some polarisation reaches 1 per μm at 5.99 eV, but from 6.02 to 7.20 eV none does, and only at 7.34 eV do they all. The first polarisation lies nearly perpendicular to the ab plane and the last at 34° from a, 53° apart. In between, the strongest absorption falls back to 0.00 per μm, at 6.62 eV.", "Up to 11 eV, the mean ε₂, smoothed by 0.1 eV, has peaks of 0.60 at 7.6 eV, 0.57 at 8.8 eV, 1.6 at 10.0 eV and 2.4 at 10.7 eV.", "A weaker band lies below the main absorption, and the onset at 1 per μm may be either's.", "The remaining notes are on the crystal's structure and ground state.", "The crystal's structure is within 0.1 Å of space group P-3m1.", "The crystal's relaxation began in space group P-3m1 with 10 atoms in the primitive cell, and didn't keep that symmetry.", "The magnetic order is undecided, since the lowest states are too close to rank with confidence.", "The gap depends on the order: in r²SCAN+U and on the same k-points, another state, with opposed spins and no net moment, has a gap that is 0.08 eV wider."]}, "run_times": {"this_property": ["HSE06 single point with band energies (10 atoms, 48 k-points, bands at 3 k-points, spin-polarised): 24 s on 16 vCPUs (AMD EPYC).", "r²SCAN+U single point with independent-particle optics (10 atoms, 240 k-points, 80 bands, k·p interpolation between the k-points, spin-polarised): 17 s on 16 vCPUs (AMD EPYC).", "r²SCAN+U single point with independent-particle optics (10 atoms, 240 k-points, 1 k-point for the optics, 21 empty bands, spin-polarised): 32 s on 16 vCPUs (Intel Xeon).", "Together these used 19 vCPU-minutes."]}}